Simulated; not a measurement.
{"formula": "TiSnSb", "space_group": "Fddd", "property": "Bader charges", "method": {"name": "r²SCAN, with Bader's analysis of the density", "program": "our DFT code", "known_error": "In our tests on over 100 crystals, our DFT code's and VASP's mean charges of an element differed by 0.01 e in the median, and by about 0.3 e at most, in perchlorates, where our DFT code's match a calculation with all the electrons."}, "notes": ["A Bader charge is not an oxidation state: in a salt it's usually smaller, and in an alloy it also counts how the atoms share the space.", "Our own script averages the atoms' charges, and gives any maximum of the density on a bond between two like atoms of a non-metal or metalloid to those atoms.", "Electrons between the atoms, as in an electride, count as an atom's unless the density has a maximum there.", "The values leave out spin–orbit coupling.", "The remaining notes are on the crystal's structure and ground state.", "r²SCAN puts grey tin, the reference for Sn, about 0.1 eV per atom too far below white tin, the metal (against the real difference in Mehl et al., arXiv:2010.07168). So a metal's formation energy can be about 0.1 eV too high for each Sn atom, as our fit to measured intermetallics also finds, with a wide scatter. That changes its energy above the hull only where elemental Sn is a competing phase."], "structure": {"origin_choice": 2, "cell": {"a": 5.473, "b": 9.809, "c": 19.508}, "sites": [["Ti", "16g", 0.125, 0.125, 0.2514], ["Sn", "16f", 0.125, 0.2917, 0.125], ["Sb", "16g", 0.125, 0.125, 0.548]], "relaxed_in": "r²SCAN", "starting_structure": "a measured one from the Crystallography Open Database"}, "values": {"mean_charges_e": {"Ti": 1.05, "Sn": -0.41, "Sb": -0.64}, "mean_basin_volumes_Å3": {"Ti": 12.0, "Sn": 25.8, "Sb": 27.6}}, "ground_state": {"method": "r²SCAN", "program": "our DFT code", "energy_above_hull_meV_per_atom": 49, "magnetic_order": "none"}, "run_times": {"this_property": ["Our DFT code, r²SCAN single point with Bader charges (12 atoms, 324 k-points): 54 s on 4 vCPUs (AMD EPYC)."]}}